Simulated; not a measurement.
{"formula": "Rb3MgH5", "space_group": "I4/mcm", "property": "vacancy", "of": {"defect": "Rb vacancy", "site": ["Rb", "8h", 0.1794, 0.6794, 0], "charge": 0}, "method": {"name": "r²SCAN supercell, relaxed in a fixed cell", "program": "dft", "known_error": "In 25 pure metals the vacancy's energy was 0.3 eV from the measured one on average and up to 1.1 eV off, and five vacancies other than O's in compounds with a gap were 0.2 to 1.1 eV too low; no alloy or metallic compound was checked, and of magnetic compounds only two oxides, whose O vacancies were 0.3 and 0.9 eV too high."}, "notes": ["It is in a supercell of 72 atoms that repeats every 11.2 Å.", "In the compound the chemical potential of Rb is at most its element's, and wherever it is lower, the vacancy costs less by as much.", "This functional tends to spread holes that may really be localised, with a distortion and a deep level, and no starting structure was made to localise a single one.", "Only the neutral defect was calculated, though in a crystal with a gap a charged one may cost less.", "An element's sites are numbered in the order in which the structure lists them.", "The remaining notes are on the crystal's structure and ground state.", "The gap in r²SCAN is typically 20 to 30% too narrow, by our tests."], "caution": "Some of these results are doubtful; see the notes after them.", "structure": {"cell": {"a": 7.885, "c": 12.296}, "sites": [["Rb", "4a", 0, 0, 0.25], ["Rb", "8h", 0.1794, 0.6794, 0], ["Mg", "4b", 0, 0.5, 0.25], ["H", "4c", 0, 0, 0], ["H", "16l", 0.1308, 0.6308, 0.3418]], "relaxed_in": "r²SCAN", "starting_structure": "a calculated one from the Materials Project"}, "values": {"formation_energy_with_its_atom_put_in_its_element_eV": 2.84, "the_same_with_no_atom_moved_eV": 3.32, "element_as": "bcc Rb (space group Im-3m)", "change_of_net_moment_muB": null}, "ground_state": {"method": "r²SCAN", "program": "dft", "energy_above_hull_meV_per_atom": 15, "magnetic_order": "none"}, "notes_on_the_results": {"notes": ["Of the sites that DFT relaxed, the cheapest is Rb2.", "Relaxing moves the nearest atoms: 8 H by 0.10 to 0.23 Å outwards.", "It has no moment in this cell, where both spins share an odd number of electrons equally, though a lone vacancy would have at least one unpaired. A state with 1.0 μB lies 0.05 eV lower in this cell. It was set aside, since it lies higher once each has its estimated correction for band filling. That estimate is rough for such a vacancy, so its moment is unsure. The crystal's gap in r²SCAN is 3.46 eV, and the vacancy leaves 1.0 holes in the valence band or near it. Electrons or holes crowd the band of so small a cell, and an estimate of that, 0.45 eV, has been taken off the energy. Even so, the vacancy's energy can lie 0.5 eV from a lone one's.", "A learned potential (PET-OMat) gave DFT its first guesses, and found no other low minimum by pushing the atoms around this vacancy. Also relaxed: Rb1, 0.03 eV higher (its largest move is H's 0.24 Å)."]}, "run_times": {"this_property": ["The learned potential PET-OMat, relaxations of a supercell with a vacancy (71 atoms, 2 defect positions): 87 s on 16 vCPUs (Intel Xeon).", "r²SCAN relaxation in a fixed cell, 5 runs (4 k-points): from 9 s (71 atoms, 4 steps) to 47 s (71 atoms, spin-polarised, 3 steps) on 16 vCPUs, summing to 92 s.", "r²SCAN single point, 6 runs (71 atoms): from 10 s (4 k-points, spin-polarised) to 20 s (3×3×3 k-mesh) on 16 vCPUs (AMD EPYC), summing to 86 s.", "r²SCAN single point, 4 runs: from 3 s (18 atoms, 16 k-points) to 23 s (71 atoms, 4 k-points) on 4 vCPUs (AMD EPYC), summing to 48 s.", "Together these used 74 vCPU-minutes.", "Its runs, timed or not, include those on the perfect crystal, but not any shared ones behind its element's energy."]}}